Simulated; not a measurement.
{"formula": "HfCu2P2", "space_group": "P-3m1", "property": "Seebeck coefficient against doping and temperature", "of": {"carriers": "electrons"}, "method": {"name": "Boltzmann equation at a constant relaxation time, on HSE06's bands with spin–orbit coupling, as our own script fitted them to its levels and r²SCAN's", "program": "The DFT code and BoltzTraP2 26.3.1", "known_error": "In our tests on five undoped semimetals at 300 K, it had the wrong sign in two, and missed the measured coefficients by 8 to 79 μV/K, while it gave another, Fe₂VAl, a false gap of about 1 eV. In later tests with the DFT code on ScAs and WSi₂, whose bands overlap by over 1 eV, it had the right signs, and missed their small coefficients by up to 7 μV/K. Our only test on a doped crystal whose bands overlap by over 0.1 eV in r²SCAN was Cu₃SbSe₄, which is really a semiconductor, and there it missed measured coefficients by up to 370 μV/K."}, "notes": ["Each mass is that of one parabolic band with as many electrons and the same conductivity or Seebeck coefficient. Those are of the electrons alone, and count the undoped crystal's own among them.", "The values without an axis are for grains of all orientations side by side.", "While one sign of carrier conducts, the coefficient depends on how the relaxation time changes with energy, and not on its length. The second set of values has scattering in proportion to the density of states, which in doped crystals missed measurements by more, nearly always falling short, and sometimes had the wrong sign. Among undoped semimetals it had the measured sign in CoSi, NbP, NbAs, TaAs and ScAs, but on r²SCAN's bands not in Fe₂VAl.", "Doping only moves the Fermi level in the static crystal's bands, which is crude at 10²¹ per cm³. Phonon drag and polarons are left out, and whether the crystal can be so doped or so heated isn't calculated."], "caution": "Some of these results are doubtful; see the notes after them.", "structure": {"cell": {"a": 3.782, "c": 6.134}, "sites": [["Hf", "1a", 0, 0, 0], ["Cu", "2d", "1/3", "2/3", 0.3646], ["P", "2d", "1/3", "2/3", 0.7527]], "relaxed_in": "r²SCAN", "starting_structure": "a calculated one from the Materials Project"}, "values": {"seebeck_coefficient_microvolt_per_K": null}, "ground_state": {"method": "r²SCAN", "program": "dft", "energy_above_hull_meV_per_atom": 0, "magnetic_order": "none"}, "notes_on_the_results": {"notes": ["The fit to HSE06's levels misses by more than our check allows. So the figures are only a guide, and aren't counted as this crystal's values.", "The bands are r²SCAN's, corrected by a fit to HSE06's own levels at 88 k-points. Near the edges the fit misses a point that is left out of it by about 47 meV, on average.", "The bands have an overlap of 0.85 eV, against an overlap of 0.86 eV in r²SCAN with spin–orbit coupling. A narrow gap or an overlap can change much with the method, and these results with it.", "Within 0.3 eV of their bottom, the conduction bands have minima at L (3 valleys). Near the valence band's top the fit misses one of HSE06's own levels by 127 meV. Valleys with a barrier of under 15 meV between them count as one.", "BoltzTraP2 interpolated the bands from 573 k-points that symmetry leaves distinct, and misses further points in and around the overlap by about 9 meV.", "If the real crystal has a gap, even HSE06 may leave it too narrow or closed, since the structure was relaxed without one, which can move the bonds that set it.", "The undoped crystal's own electrons and holes change the coefficient by 10 μV/K or more up to 10²¹ per cm³ at 300 K, up to 10²¹ at 600 K and up to 10²¹ at 900 K, and the second set's often at heavier doping and lower temperature too. Those values hang on the overlap, and on giving electrons and holes the same relaxation time.", "The undoped values hang on the overlap, and the coefficient above all on the assumption that electrons and holes have the same relaxation time. At 300, 600 and 900 K the two sets disagree even in its sign, so the bands alone don't settle it.", "The highest power factor is sought among the dopings of 10¹⁷ to 10²¹ per cm³ that give the coefficient the carriers' own sign, and leave the Fermi level within 0.5 eV of the overlap. At 300, 600 and 900 K it is still rising at one of those limits. At 300, 600 and 900 K its coefficient is under 100 μV/K in size, so the carriers' own conduction of heat would leave a poor thermoelectric."]}, "run_times": {"this_property": ["r²SCAN+SOC single point with band energies, 8 runs (5 atoms, 847 k-points): from 9 s (bands at 72 k-points) to 16 s (bands at 125 k-points) on 16 vCPUs (AMD EPYC), summing to 97 s.", "Gaussian-process model of a hybrid's correction to the bands, 5 runs: 1 to 2 s each on 4 vCPUs (AMD EPYC), summing to 9 s.", "HSE06+SOC single point with band energies, 4 runs (5 atoms, 75 k-points, light settings): from 3.9 min (bands at 18 k-points) to 5.5 min (bands at 22 k-points) on 16 vCPUs (AMD EPYC), summing to 17 min.", "BoltzTraP2, band interpolation and Boltzmann transport (5 atoms, 6 bands, 573 irreducible k-points): 9 s on 4 vCPUs (AMD EPYC).", "BoltzTraP2, band interpolation and search for valleys (5 atoms, 6 bands, 573 irreducible k-points): 7 s on 4 vCPUs (AMD EPYC).", "Together these used 5.1 vCPU-hours."]}}